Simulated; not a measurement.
{"formula": "Cu3Au3Ga", "space_group": "P6_3/m", "property": "optical response and colour of a metal", "method": {"name": "r²SCAN", "program": "dft", "known_error": "In our tests on 21 metals, its reflectance near 633 nm missed the measured one by 4 percentage points in the median, but by 19 to 28 in copper, TiN and AuAl₂, and in an earlier test by 38 in VN."}, "notes": ["The spectrum is that of independent particles, without local fields or spin–orbit coupling. The free electrons' damping isn't calculated, but taken as 0.1 eV. The transitions between bands are smeared by 0.1 eV, and their lifetimes, which would smooth peaks and dips, are left out.", "A reflectance is a flat surface's at normal incidence, and the colour is that of its mirror reflection in daylight. They and ε are means over polarisations. The film is free-standing and has that mean ε, and the sunlight is AM1.5G. The sphere is far smaller than the wavelength, and a value for a range is a mean over photon energy.", "r²SCAN puts the filled d bands of Cu and Au too high, so any transitions from them begin too low, in a true metal by some tenths of an eV.", "The lowest plasmon is taken as the first energy at which ε₁ rises through zero with an ε₂ under 2, or under 5 if that zero is sharp."], "values": {"unscreened_plasma_energy_of_free_electrons_eV": 6.43, "least_unscreened_plasma_energy_over_polarisations_eV": 5.67, "polarisation_of_plasmon_and_onset": "along c", "lowest_plasmon_eV": null, "interband_onset_eV": null, "reflectance_percent": {"450 nm": 55, "550 nm": 68, "633 nm": 80, "650 nm": 82}, "permittivity_at_633_nm": {"ε1": -15, "ε2": 8.0}, "interband_ε2": {"0.5 eV": 159, "0.75 eV": 66, "1 eV": 39, "1.25 eV": 22, "1.5 eV": 13, "2 eV": 7.3, "3 eV": 8.1, "5 eV": 5.1}, "plasmonic_quality_−ε1/ε2_at_633_nm": 1.9, "colour_CIELAB": {"L*": 87, "a*": 3, "b*": 12, "C*": 13}, "sunlight_absorbed_by_an_opaque_piece_percent": 22, "daylight_through_a_10_nm_film_percent": 38, "width_of_hyperbolic_range_eV": 0.0, "absorption_of_a_small_sphere_in_water_um2_per_um3": {"400 to 700 nm": 24, "700 to 1350 nm": 1.9}, "mean_interband_ε2_from_800_to_2500_nm": 49}, "structure": {"cell": {"a": 7.249, "c": 4.528}, "sites": [["Cu", "6h", 0.4871, 0.112, 0.25], ["Au", "6h", 0.0589, 0.7949, 0.25], ["Ga", "2c", "1/3", "2/3", 0.25]], "relaxed_in": "r²SCAN", "starting_structure": "a calculated one from the Alexandria database"}, "ground_state": {"method": "r²SCAN", "program": "dft", "energy_above_hull_meV_per_atom": 31, "magnetic_order": "none"}, "notes_on_the_results": {"notes": ["The free electrons' plasma energy is 6.43 eV (5.7 across c and 7.7 along c). The plasmon is given for light polarised along c, where the crystal conducts best. That polarisation's ε₁ first rises through zero at 6.24 eV, but with an ε₂ of 4.2 that is too damped to count as a plasmon. With such a loss a zero counts only if its width is under a fifth of its energy, and this one's width is 5.02 eV. That polarisation has no plasmon up to 23 eV.", "For light polarised along c, the ε₂ of the transitions between bands is already over 1 at 0.3 eV, the lowest energy that is looked at, so no onset is given.", "At 633 nm, depending on the polarisation, it reflects 81% across c and 78% along c, a contrast of 3 points.", "The absorption of a small sphere of it in water has no strong, clear peak between 0.5 and 5 eV, but rises to 89 μm² per μm³ by 5 eV. The sphere's plasmon needs ε₁ near −3.5 and a small ε₂.", "From 6.25 eV to 6.57 eV, ε₁ is negative for one polarisation and positive for another. But to count as hyperbolic it has to be larger in size than ε₂ in both, and no such range is 0.05 eV wide. Within that stretch it comes nearest at 6.40 eV, where ε is −0.61 + 4.7i across c and 0.18 + 4.4i along c."]}, "run_times": {"this_property": ["r²SCAN single point with independent-particle optics (14 atoms, 360 k-points, 196 bands, k·p interpolation between the k-points): 4.3 min on 4 vCPUs (Intel Xeon)."]}}